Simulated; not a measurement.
{"formula": "VMnFeGe", "space_group": "F-43m", "property": "optical response and colour of a metal", "method": {"name": "r²SCAN", "program": "dft", "known_error": "In our tests on 21 metals, its reflectance near 633 nm missed the measured one by 4 percentage points in the median, but by 19 to 28 in copper, TiN and AuAl₂, and in an earlier test by 38 in VN."}, "notes": ["The spectrum is that of independent particles, without local fields or spin–orbit coupling. The free electrons' damping isn't calculated, but taken as 0.1 eV. The transitions between bands are smeared by 0.1 eV, and their lifetimes, which would smooth peaks and dips, are left out.", "A reflectance is a flat surface's at normal incidence, and the colour is that of its mirror reflection in daylight. They and ε are means over polarisations. The film is free-standing and has that mean ε, and the sunlight is AM1.5G. The sphere is far smaller than the wavelength, and a value for a range is a mean over photon energy. The dip is the lowest clear local minimum from 390 to 750 nm, and its place is only rough.", "The remaining notes are on the crystal's structure and ground state.", "r²SCAN puts the magnetic metals Cr, Fe and Co too low in energy beside many of their compounds, so one that has been made can seem unstable, most of all where that element is among its competing phases."], "caution": "Some of these results are doubtful; see the notes after them.", "structure": {"cell": {"a": 5.674}, "sites": [["V", "4a", 0, 0, 0], ["Mn", "4c", 0.25, 0.25, 0.25], ["Fe", "4d", 0.75, 0.75, 0.75], ["Ge", "4b", 0.5, 0.5, 0.5]], "relaxed_in": "r²SCAN", "starting_structure": "a calculated one from the Open Quantum Materials Database"}, "values": {"unscreened_plasma_energy_of_free_electrons_eV": null, "lowest_plasmon_eV": null, "interband_onset_eV": 0.74, "reflectance_percent": {"450 nm": 69, "550 nm": 62, "633 nm": 67, "650 nm": 66}, "permittivity_at_633_nm": {"ε1": 33, "ε2": 63}, "dip_in_reflectance": {"wavelength_nm": 540, "reflectance_percent": 62}, "interband_ε2": {"0.5 eV": 0.14, "0.75 eV": 1.1, "1 eV": 6.7, "1.25 eV": 16, "1.5 eV": 30, "2 eV": 64, "3 eV": 27, "5 eV": 11}, "colour_CIELAB": {"L*": 84, "a*": 4, "b*": -3, "C*": 5}, "sunlight_absorbed_by_an_opaque_piece_percent": 39, "daylight_through_a_10_nm_film_percent": 7, "absorption_of_a_small_sphere_in_water_um2_per_um3": {"400 to 700 nm": 5.8, "700 to 1350 nm": 0.94}, "mean_interband_ε2_from_800_to_2500_nm": 11}, "ground_state": {"method": "r²SCAN", "program": "dft", "energy_above_hull_meV_per_atom": 99, "magnetic_order": "none"}, "notes_on_the_results": {"notes": ["In this method it is a semimetal, whose few free carriers depend on how the Fermi level is smeared. Their plasma energy comes out about 0.9 eV, which is too rough to count as a value, and the plasmon gets none either.", "Up to 8 eV, the mean ε₂ of the transitions between bands has local peaks of 64 at 2.0 eV and 12 at 4.9 eV. It first reaches 1 at 0.74 eV.", "Between 0.5 and 5 eV, a small sphere of it in water absorbs with its most prominent peak at 4.44 eV, where its cross-section for each volume is 53 μm² per μm³ and ε is −2.9 + 9.0i. The sphere's plasmon needs ε₁ near −3.5 and a small ε₂.", "The remaining notes are on the crystal's structure and ground state.", "The ground state's bands, in r²SCAN, touch or overlap only slightly, and that functional can close a real gap."]}, "run_times": {"this_property": ["r²SCAN single point with independent-particle optics (4 atoms, 11×11×11 k-mesh, 61 bands, k·p interpolation between the k-points): 29 s on 4 vCPUs (AMD EPYC)."]}}